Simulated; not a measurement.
{"formula": "K4AuOBr", "space_group": "Cmcm", "property": "relaxed structure and formation energy", "method": {"name": "r²SCAN+rVV10", "program": "our DFT code"}, "notes": ["A learned potential took the relaxation's first steps, and DFT finished it. No distortion of lower symmetry was looked for, except any that an order of spins or orbitals brings, so the crystal may be unstable against one.", "The values with spin–orbit coupling rest on a further run, with no atom moved. All the others leave it out. In our tests on six compounds, our DFT code and VASP differed by 0.01 eV per atom on average in the coupling's effect on the formation energy.", "The hull is built from a list of measured and predicted phases of these elements, in the same method. Most of those were relaxed by a learned potential and then loosely by DFT, which in a few left the potential's cell as it was.", "In our tests the cohesive energies of 22 transition metals missed by 0.4 eV per atom on average, and a compound carries its elements' errors in proportion.", "A label such as K1 counts that element's sites, in the structure's order.", "The formation energy is relative to bcc K, fcc Au, O₂ molecules and solid Br₂.", "Our list of phases has no other structure of this formula, so none was compared.", "In our tests on compounds of Rh, Ir, Pd, Pt or Au with oxygen or a halogen, the gap in r²SCAN+rVV10 was typically 30 to 50% narrower than HSE06's, which may itself be too wide."], "structure": {"cell": {"a": 7.232, "b": 16.407, "c": 7.227}, "sites": [["K", "4c", 0, 0.0936, 0.25], ["K", "4c", 0, 0.4048, 0.25], ["K", "8d", 0.25, 0.25, 0], ["Au", "4c", 0, 0.6062, 0.25], ["O", "4c", 0, 0.2496, 0.25], ["Br", "4c", 0, 0.8928, 0.25]], "relaxed_in": "r²SCAN+rVV10", "before_relaxation": {"source": "a calculated one from the Alexandria database", "space_group": "Cmcm", "cell": {"a": 7.44, "b": 16.882, "c": 7.435}, "sites": [["K", "4c", 0, 0.0948, 0.25], ["K", "4c", 0, 0.4026, 0.25], ["K", "8d", 0.25, 0.25, 0], ["Au", "4c", 0, 0.6044, 0.25], ["O", "4c", 0, 0.2493, 0.25], ["Br", "4c", 0, 0.8939, 0.25]]}}, "values": {"formation_energy_eV_per_atom": -1.137, "energy_above_hull_meV_per_atom": 30, "cohesive_energy_eV_per_atom": 2.83, "band_gap_eV": 1.21, "gap_is_direct": false, "least_direct_gap_eV": 1.45, "density_g_per_cm3": 3.48, "volume_Å3_per_atom": 30.62, "magnetic_order": "none", "formation_energy_with_spin_orbit_eV_per_atom": -1.116, "band_gap_with_spin_orbit_eV": 1.14, "least_direct_gap_with_spin_orbit_eV": 1.37, "dimensions_of_bonding": 3, "is_polar": false, "nearest_neighbours_Å": {"K–O": 2.55, "K–Br": 3.29, "K–Au": 3.31}, "neighbours": {"K1": "1 O at 2.56 Å, 3 Br (1 at 3.29 and 2 at 3.62 Å), 4 K at 3.62 Å and 2 Au at 3.62 Å", "K2": "1 O at 2.55 Å, 3 Au (1 at 3.31 and 2 at 3.62 Å), 4 K at 3.60 Å and 2 Br at 3.62 Å", "K3": "2 O at 2.56 Å (180° apart), 2 Br at 3.47 Å and 2 Au at 3.48 Å", "Au": "9 K (1 at 3.31, 4 at 3.48 and 4 at 3.62 Å)", "O": "6 K (1 at 2.55 and 5 at 2.56 Å) [OK₆ octahedron]", "Br": "9 K (1 at 3.29, 4 at 3.47 and 4 at 3.62 Å)"}, "lowest_mixture_of_other_formulas": [{"formula": "K6OBr4", "space_group": "R-3c", "share_of_atoms": 0.393, "formation_energy_eV_per_atom": -1.779, "structure_is_by_analogy": true}, {"formula": "K2O", "space_group": "Fm-3m", "share_of_atoms": 0.321, "formation_energy_eV_per_atom": -1.214, "structure_is_from": "the Materials Project"}, {"formula": "K3Au2", "space_group": "C2/c", "share_of_atoms": 0.143, "formation_energy_eV_per_atom": -0.233, "structure_is_from": "our own calculations"}, {"formula": "K2Au3", "space_group": "Immm", "share_of_atoms": 0.143, "formation_energy_eV_per_atom": -0.31, "structure_is_from": "the Materials Project"}], "energy_above_that_mixture_meV_per_atom": 30}, "notes_on_the_results": {"notes": ["No moments survive from a start with parallel spins.", "The band gap is indirect, from Γ to a point near k = (0.52, 0, 0). The least direct gap lies at a point near k = (0.18, 0.94, 0.37). Here k is in the reciprocal axes of the conventional cell."], "on_the_method": {"known_error": "On compounds with a large volume per atom in our tests, it missed measured formation enthalpies by 0.06 eV per atom and volumes by 1.7% on average. Its competing phases and elements may have used any of our builds. Put on one zero, their energies agreed within 0.13 meV per atom in nine of ten, but about one magnetic run in fifty ended in another state."}}, "run_times": {"relaxation_and_ground_state": ["The learned potential PET-MAD, first guess at the structure, which DFT may not use (14 atoms): 11 s on 4 vCPUs (Intel Xeon).", "Our DFT code, r²SCAN+rVV10 single point, 3 runs (14 atoms): from 20 s (16 k-points) to 36 s (90 k-points) on 4 vCPUs (Intel Xeon), summing to 84 s.", "Our DFT code, r²SCAN+rVV10 relaxation (14 atoms, 24 k-points, 5 steps): 7 s on 16 vCPUs (AMD EPYC).", "Our DFT code, r²SCAN+rVV10 single point with band energies, 3 runs (14 atoms, 36 k-points): from 10 s (bands at 32 k-points) to 18 s (bands at 36 k-points) on 16 vCPUs (Intel Xeon), summing to 45 s.", "Our DFT code, r²SCAN+rVV10 single point with band energies (14 atoms, 36 k-points, bands at 10 k-points): 24 s on 4 vCPUs (Intel Xeon).", "Our DFT code, r²SCAN+rVV10+SOC single point with band energies (14 atoms, 16 k-points, bands at 13 k-points): 28 s on 16 vCPUs (Intel Xeon).", "Together these used 29 vCPU-minutes."]}}